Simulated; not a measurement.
{"formula": "La5CoAu2", "space_group": "Pbam", "property": "magnetic ground state among collinear orders", "method": {"name": "r²SCAN", "program": "dft", "known_error": "On metals of V to Ni other than oxides and halides in our tests, it told rightly whether a magnet has a net moment or is an antiferromagnet in 82 of 96, made strong magnets' net moments 14% too large on average, and gave moments to 13 of 22 that have no magnetic order. Its competing phases and elements may have used any of our builds. Put on one zero, their energies agreed within 0.13 meV per atom in nine of ten, but about one magnetic run in fifty ended in another state."}, "notes": ["The values leave out spin–orbit coupling.", "r²SCAN puts the magnetic metals Cr, Fe and Co too low in energy beside many of their compounds, so one that has been made can seem unstable, most of all where that element is among its competing phases."], "values": {"magnetic_order": "none", "kind_of_order_is_decided_in_this_method": true, "net_moment_μB_per_formula_unit": 0.0}, "structure": {"cell": {"a": 9.006, "b": 12.851, "c": 4.025}, "sites": [["La", "2a", 0, 0, 0], ["La", "4g", 0.1539, 0.2933, 0], ["La", "4h", 0.1642, 0.5673, 0.5], ["Co", "2c", 0, 0.5, 0], ["Au", "4h", 0.0684, 0.824, 0.5]], "relaxed_in": "r²SCAN", "starting_structure": "a calculated one from the Alexandria database"}, "ground_state": {"method": "r²SCAN", "program": "dft", "energy_above_hull_meV_per_atom": 9}, "notes_on_the_results": {"notes": ["No lower state came from starting with parallel or opposed spins. The relaxation ended with a net 0.24 μB in its cell of 16 atoms, which counts as only a trace, so the final run had no spin."]}}